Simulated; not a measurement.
{"formula": "CrGeON", "space_group": "Pmc2_1", "property": "piezoelectric response", "method": {"name": "r²SCAN, from the Berry phases and stresses of strained cells, the Born charges and the vibrations at Γ, at 0 K, with those charges from Berry phases, and with the electronic permittivity in HSE06, in its magnetic order", "program": "dft", "known_error": "In our tests of r²SCAN on three crystals like wurtzite, d₃₃ was 2 to 20% from the measured one, and a soft crystal's coefficients, or those whose electrons' and atoms' parts largely cancel, can be much further off; none of those tests was on a magnet."}, "notes": ["The coefficients are the independent ones of one domain, in Voigt's notation, with x along a and y in the plane of a and b. e is for a held strain, and d for a free crystal. Both change sign in the inverted crystal.", "The remaining notes are on the crystal's structure and ground state.", "r²SCAN can choose the wrong magnetic order, or give one to a crystal that really has none."], "caution": "Some of these results are doubtful; see the notes after them.", "values": {"largest_longitudinal_e_C_per_m2": 0.8, "largest_longitudinal_d_pC_per_N": 9.6, "largest_shear_d_pC_per_N": 8.3, "size_of_hydrostatic_d_pC_per_N": 16.4, "largest_longitudinal_g_mV_m_per_N": 80.8, "largest_thickness_coupling_k2_percent": 6.5, "largest_shear_thickness_coupling_k2_percent": 3.8, "largest_clamped_film_e31f_C_per_m2": 0.67, "largest_harvesting_figure_GPa": 5.0, "e_C_per_m2": {"e15": 0.01, "e24": -0.19, "e31": 0.06, "e32": 0.42, "e33": 0.8}, "d_pC_per_N": {"d15": 0.4, "d24": -2.0, "d31": -0.8, "d32": 7.5, "d33": 9.6}, "elastic_constants_GPa": {"C11": 245, "C12": 31.2, "C13": 2.2, "C22": 60.2, "C23": -1.4, "C33": 84.5, "C44": 92.7, "C55": 17.4, "C66": 41.0}}, "structure": {"cell": {"a": 3.028, "b": 7.076, "c": 5.067}, "sites": [["Cr", "2a", 0, 0.0302, 0], ["Ge", "2b", 0.5, 0.3608, 0.3675], ["O", "2b", 0.5, 0.416, 0.7098], ["N", "2a", 0, 0.2245, 0.2941]], "relaxed_in": "r²SCAN", "starting_structure": "a calculated one from the Open Quantum Materials Database"}, "ground_state": {"method": "r²SCAN", "program": "dft", "energy_above_hull_meV_per_atom": 569, "magnetic_order": "antiferromagnetic"}, "notes_on_the_results": {"notes": ["Those differ slightly, which adds to the error of any difference between the runs, and can by itself fail a check.", "Perturbation theory here doesn't take r²SCAN with spin, so the electronic permittivity, on which k² and g rest in part, is HSE06's. The field's k-mesh was a little too coarse. So HSE06's response is corrected by half of the change that PBEsol+U shows from that mesh to a converged one, since HSE06's electronic permittivity changed by about that share in our tests. Uncorrected, the mean electronic permittivity is 9.29. In our tests HSE06's electronic permittivity was 5% below the measured one in MnO, and 7 to 25% below PBEsol+U's in four oxides.", "The longitudinal e is largest in size along c, at +0.80 C/m². Of that, −0.57 comes from the electrons with the atoms held, and +1.37 from the atoms' shifts, to which the vibration at 468 cm⁻¹ (44% N, 34% O and 16% Ge, by kinetic energy) gives +0.75.", "A plate's most nearly longitudinal thickness vibration has a coupling k² of up to 6.5%, with the plate's normal along c. Along it, the static permittivity with the cell held is 12.2, and the stiffness against stretching is 84 GPa. A shear thickness vibration's k² is up to 3.8%, with the normal along (x, y, z) = (0.00, 0.08, 1.00). Its motion is along (x, y, z) = (0.00, −0.65, 0.76), with an e of 0.59 C/m² in size and a stiffness at zero field of 81.0 GPa. The static permittivity along that normal is 12.2.", "In a film that its substrate holds in the plane, the transverse coefficient e₃₁,f, which is the charge on its faces for a stretch in the plane, is up to 0.67 C/m² in size, with the film's normal along (x, y, z) = (0.00, 0.70, 0.71). With that normal, e₃₁,f is +0.67 C/m² for a stretch along (x, y, z) = (0.00, 0.71, −0.70), against +0.06 for one across that. Of the +0.67, −0.13 comes from the electrons with the atoms held, and +0.80 from the atoms' shifts, to which the vibration at 468 cm⁻¹ (44% N, 34% O and 16% Ge, by kinetic energy) gives +0.50. The harvesting figure e₃₁,f²/ε is up to 5.0 GPa, with the normal along (x, y, z) = (0.00, 0.73, 0.68), where e₃₁,f is 0.66 C/m² in size and the film's relative permittivity is 10.0.", "In size, the largest longitudinal d is 9.6 pC/N, along c. The largest voltage coefficient g of a plate with electrodes on its faces, which is d over the free crystal's permittivity, both along its normal, is 80.8 mV m/N, along c. The largest shear coefficient of any cut is 8.3 pC/N in size, with the field along c, and the shear in the plane normal to the field. The hydrostatic coefficient, which is the polarisation that an equal pressure on all sides gives, is 16.4 pC/N in size. For a field along the polar axis, in whichever sense gives the larger result, the least of the three principal strain coefficients is −0.8 pC/N. That is no further from zero than its error of 0.8 pC/N, so its sign isn't settled.", "For comparison, the crystal was relaxed again and calculated wholly in PBEsol, with a U of 2.8 eV on Cr. Its volume there is 3.5% larger. Its gap on the k-mesh is then 1.29 eV. That gives a largest longitudinal e of 0.79 C/m² and d of 14.1 pC/N. That relaxation, and any run in PBEsol with phonons or Berry phases, count in this record's times, but not in its values.", "The remaining notes are on the crystal's structure and ground state.", "The crystal's relaxation moved far from the starting structure.", "Without a U, the gap in r²SCAN of a compound with moments on an open d shell can be several times too narrow."]}, "run_times": {"this_property": ["r²SCAN finite-difference Γ-point phonons with their ground state (16 atoms, 120 k-points, spin-polarised): 6.7 min on 16 vCPUs (Intel Xeon).", "r²SCAN single point with Berry-phase polarisation, 24 runs (16 atoms, spin-polarised): from 27 s to 2.8 min (both of those: 288 k-points) on 16 vCPUs, summing to 29 min.", "HSE06 single point (16 atoms, 54 k-points, spin-polarised): 27 s on 16 vCPUs (AMD EPYC).", "HSE06 DFPT permittivity and Born charges with their ground state (16 atoms, 54 k-points, spin-polarised): 46 min on 32 vCPUs (Intel Xeon).", "PBEsol+U single point, 8 runs (16 atoms, spin-polarised): from 12 s (24 k-points, light settings) to 50 s (180 k-points) on 4 vCPUs (Intel Xeon), summing to 3.2 min.", "PBEsol+U search for the lowest filling of the orbitals, 2 runs (16 atoms, 12 k-points, spin-polarised, light settings): 17 to 18 s each on 4 vCPUs (Intel Xeon).", "PBEsol+U single point with band energies, 10 runs (16 atoms, 180 k-points, spin-polarised): from 16 s (bands at 15 k-points) to 36 s (bands at 74 k-points) on 16 vCPUs (Intel Xeon), summing to 3.7 min.", "PBEsol+U single point with band energies (16 atoms, 180 k-points, bands at 15 k-points, spin-polarised): 68 s on 4 vCPUs (Intel Xeon).", "PBEsol+U DFPT permittivity and Born charges with their ground state (16 atoms, 54 k-points, spin-polarised): 3.0 min on 16 vCPUs (Intel Xeon).", "PBEsol+U DFPT permittivity and Born charges with their ground state (16 atoms, 72 k-points, further k-points of its own for the field's response, spin-polarised): 48 s on 16 vCPUs (Intel Xeon).", "PBEsol+U relaxation (16 atoms, 48 k-points, spin-polarised, 9 steps): 57 s on 4 vCPUs (Intel Xeon).", "PBEsol+U DFPT Γ-point phonons, permittivity and Born charges with their ground state (16 atoms, 72 k-points, further k-points of its own for the field's response, spin-polarised): 1.7 min on 16 vCPUs (Intel Xeon).", "PBEsol+U single point with Berry-phase polarisation (16 atoms, 210 k-points, spin-polarised): 48 s on 4 vCPUs (Intel Xeon).", "PBEsol+U single point with Berry-phase polarisation, 6 runs (16 atoms, 210 k-points, spin-polarised): 18 to 29 s each on 16 vCPUs (Intel Xeon), summing to 2.5 min.", "Together these used 38 vCPU-hours."]}}